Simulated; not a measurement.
{"formula": "K3TiO3(NH2)", "space_group": "P-1", "property": "effective masses", "method": {"name": "r²SCAN without spin–orbit coupling or phonons, as the bare bands' conductivity masses, averaged over each edge's carriers at 300 K", "program": "The DFT code and BoltzTraP2 26.3.1", "known_error": "We have no test on bands as narrow as its holes', whose masses depend strongly on the functional, and whose real carriers often hop as small polarons, while in our tests the electrons' masses of 12 semiconductors were 8% off HSE06's."}, "notes": ["A carrier's mass is the harmonic mean over directions.", "The distance to the next band is the least at one k-point, among the states within 0.1 eV of the edge.", "A density-of-states mass gives the effective density of states at 300 K, and can lie under the conductivity mass where a band isn't parabolic.", "Values are capped at 50 mₑ. A heavier mass is only rough, and the interpolation's noise can make it far too light.", "Coordinates of k are in the reciprocal axes of the conventional cell.", "The remaining notes are on the crystal's structure and ground state.", "The gap in r²SCAN is typically 20 to 30% too narrow, by our tests."], "caution": "Some of these results are doubtful; see the notes after them.", "structure": {"cell": {"a": 6.425, "b": 6.716, "c": 7.325, "alpha": 95.81, "beta": 101.74, "gamma": 91.95}, "sites": [["K", "2i", 0.165, 0.1936, 0.4871], ["K", "2i", 0.225, 0.5214, 0.8697], ["K", "2i", 0.2613, 0.0878, 0.0303], ["Ti", "2i", 0.2833, 0.6998, 0.306], ["O", "2i", 0.0641, 0.8536, 0.244], ["O", "2i", 0.2004, 0.4414, 0.2345], ["O", "2i", 0.5083, 0.2298, 0.8099], ["N", "2i", 0.3694, 0.75, 0.5928], ["H", "2i", 0.4033, 0.8955, 0.6504], ["H", "2i", 0.4962, 0.673, 0.6523]], "relaxed_in": "r²SCAN", "starting_structure": "a calculated one from the Open Quantum Materials Database"}, "values": {"electron_mass_mₑ": 0.57, "electron_masses_by_direction_mₑ": {"at 17° from [1−10]": 0.53, "at 7° from [110]": 0.57, "at 16° from the normal to the ab plane": 0.61}, "electron_density_of_states_mass_mₑ": 0.56, "effective_density_of_conduction_states_at_300_K_per_cm3": 1.1e+19, "conduction_bottom_at": "Γ", "distance_to_the_next_conduction_band_eV": 0.78, "hole_mass_mₑ": 44, "hole_masses_by_direction_mₑ": {"at 6° from the normal to the bc plane": 31, "at 15° from [01−1]": 38, "at 9° from [011]": "over 50"}, "hole_density_of_states_mass_mₑ": 27, "effective_density_of_valence_states_at_300_K_per_cm3": 3.6e+21, "valence_top_at": "zone-boundary point k = (0.5, 0, 0)", "distance_to_the_next_valence_band_eV": 0.0}, "ground_state": {"method": "r²SCAN", "program": "dft", "energy_above_hull_meV_per_atom": 20, "magnetic_order": "none"}, "notes_on_the_results": {"notes": ["Holes, whose edge lies at the zone-boundary point k = (0.5, 0, 0): 30.7 mₑ at 6° from the normal to the bc plane, 38.2 at 15° from [01−1] and 110 at 9° from [011], with a harmonic mean of 44.2. Their density-of-states mass, with all bands and valleys, is 27.4 mₑ. At the edge's own wavevector, the next band lies 0.07 eV lower. Among the states within 0.1 eV of the edge, that vertical distance falls to zero.", "HSE06 puts the valence top near k = (0.33, 0, 0.17), so the holes' masses may differ from these."]}, "run_times": {"this_property": ["r²SCAN single point with band energies, 5 runs (20 atoms, 36 k-points): from 12 s (bands at 91 k-points) to 29 s (bands at 320 k-points) on 16 vCPUs (Intel Xeon), summing to 99 s.", "r²SCAN single point with band energies (20 atoms, 36 k-points, bands at 1 k-point): 17 s on 4 vCPUs (Intel Xeon).", "BoltzTraP2, band interpolation and Boltzmann transport (20 atoms, 7 bands, 592 irreducible k-points): 7 s on 4 vCPUs (AMD EPYC).", "Together these used 28 vCPU-minutes."]}}